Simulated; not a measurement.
{"formula": "HfFeCoB2", "space_group": "I-4m2", "property": "magnetocrystalline anisotropy and orbital moments", "method": {"name": "r²SCAN with spin–orbit coupling, in the projected form, by second variation, summed by tetrahedra", "program": "dft", "known_error": "On 20 ferromagnetic metals in our tests, given their measured structures and orders, it had the measured easy direction for 16 and the anisotropy constant within a factor of two for 10, but another order can reverse its sign. r²SCAN has no unique form for spins that can tilt. On 60 random magnets with small cells, in the DFT code but with smearing, older PAW data and coarser k-meshes, the spin–orbit part in its multicollinear form, which we trust less, differed from the projected form's by a median of 21%, and had the other sign for 6. In the projected form, second variation came within 10% of self-consistent runs for 56 of the 58 of those that had both."}, "notes": ["These values belong to the calculated collinear order, which may well not be the real one, and another order would have others.", "With so heavy an element, second variation can be a third off a self-consistent result.", "The anisotropy is for 0 K, and includes the dipolar energy. We haven't tested the orbital moments against measurements.", "The remaining notes are on the crystal's structure and ground state.", "r²SCAN puts the magnetic metals Cr, Fe and Co too low in energy beside many of their compounds, so one that has been made can seem unstable, most of all where that element is among its competing phases.", "r²SCAN can give a metal moments that are too large, or that the real one lacks, and can choose the wrong order."], "caution": "The crystal's structure or ground state is in some doubt; see the notes after the results.", "values": {"anisotropy_constant_MJ_per_m3": -1.61, "anisotropy_energy_meV_per_magnetic_atom": -0.26, "easy_plane_at_right_angles_to": "c", "direction_is_clear_of_the_k_point_error": true, "field_that_turns_it_out_of_the_plane_T": 5.7, "spin_magnetisation_T": 0.7, "orbital_moments_μB": {"spins along c": {"Fe": 0.031, "Co": 0.027, "B": 0.001}, "spins along a": {"Fe": 0.068, "Co": 0.052, "B": -0.003}}}, "structure": {"cell": {"a": 3.378, "c": 9.034}, "sites": [["Hf", "2a", 0, 0, 0], ["Fe", "2c", 0, 0.5, 0.25], ["Co", "2d", 0, 0.5, 0.75], ["B", "4e", 0, 0, 0.4007]], "relaxed_in": "r²SCAN", "starting_structure": "a calculated one from the Alexandria database"}, "ground_state": {"method": "r²SCAN", "program": "dft", "energy_above_hull_meV_per_atom": 177, "magnetic_order": "ferromagnetic", "kind_of_order_is_decided_in_this_method": false}, "notes_on_the_results": {"notes": ["Spin–orbit coupling is added to the collinear state by second variation. In r²SCAN the spin moments within atomic spheres are Fe 2.20, Co 0.99, B −0.04 μB. The magnetic atoms are taken to be those of Fe and Co.", "The spins lie in the plane at right angles to c. Along c they cost 0.259 meV per magnetic atom more, so K = −1.61 MJ/m³, to within about 0.06 from the k-points and how they are summed.", "In meV per magnetic atom, the energy along a less that along c is made of −0.221 from spin–orbit coupling in second variation with smearing, −0.009 from removing the smearing and −0.030 from the dipolar fields between the atoms (without a sample's shape). Half the change in each element's spin–orbit energy is Hf −0.085, Fe +0.019, Co −0.138, B +0.000. That splits what two elements cause together equally between them, and would add up to the first part if second order were exact.", "Orbital moments are means over a site's atoms, projected on orthogonalised (Löwdin) atomic orbitals, in second variation, and positive where parallel to the atom's spin.", "As a magnet it has no easy axis, and so no magnetic hardness.", "The dipolar part is summed over the spin density of the run without spin–orbit coupling. It leaves out each atom's field on itself, taking an atom to be all the points that lie nearest to it. With touching spheres as the atoms, it would be −0.029 meV per magnetic atom, in place of −0.030.", "In its projected form, r²SCAN sees the spin density only along the direction that is being tested, so a tilt of the spins away from that direction has no exchange field.", "The finest k-mesh has 23,328 points. The directions' energies are summed on it by tetrahedra, which have no smearing but converge more slowly with the k-mesh. The density, the spin and orbital moments and the elements' shares have a Gaussian smearing of 0.1 eV. The PAW data and the cutoff, of 561 eV, are the defaults of the DFT code.", "The remaining notes are on the crystal's structure and ground state.", "The magnetic order is undecided, since the lowest states are too close to rank with confidence."]}, "run_times": {"this_property": ["r²SCAN single point (5 atoms, 864 k-points, spin-polarised): 25 s on 4 vCPUs (Intel Xeon).", "NumPy and SciPy, dipolar sum over the spin density: 4 s on 4 vCPUs (Intel Xeon).", "r²SCAN single point with force-theorem magnetic anisotropy, continued from the converged state, 2 runs (5 atoms, 864 k-points, spin-polarised): 5.3 min (6,912-point k-mesh for the non-self-consistent bands) and 10 min (23,328-point k-mesh for the non-self-consistent bands) on 4 vCPUs (Intel Xeon).", "Together these used 65 vCPU-minutes."]}}